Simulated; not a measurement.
{"formula": "Ca2Pd3In5", "space_group": "Cmc2_1", "property": "relaxed structure and formation energy", "method": {"name": "r²SCAN", "program": "dft", "known_error": "On alloys and other crystals with few anions or none in our tests, it missed measured formation enthalpies by 0.05 eV per atom and volumes by 1.5% on average. Its competing phases and elements may have used any of our builds. Put on one zero, their energies agreed within 0.13 meV per atom in nine of ten, but about one magnetic run in fifty ended in another state."}, "notes": ["A learned potential took the relaxation's first steps, and DFT finished it. No distortion of lower symmetry was looked for, except any that an order of spins or orbitals brings, so the crystal may be unstable against one.", "The hull is built from a list of measured and predicted phases of these elements, in the same method. Most of those were relaxed by a learned potential and then loosely by DFT, which in a few left the potential's cell as it was.", "In our tests the cohesive energies of 22 transition metals missed by 0.4 eV per atom on average, and a compound carries its elements' errors in proportion.", "The states at the Fermi level are averaged over about 0.1 eV.", "A label such as Ca1 counts that element's sites, in the structure's order.", "The formation energy is relative to fcc Ca, fcc Pd (ferromagnetic in r²SCAN, unlike the real metal; the moments lower that metal by about 10 meV per Pd atom) and tetragonal In.", "Our list of phases has no other structure of this formula, so none was compared."], "structure": {"cell": {"a": 4.522, "b": 26.462, "c": 7.363}, "sites": [["Ca", "4a", 0, 0.0235, 0], ["Ca", "4a", 0, 0.3244, 0.0829], ["Pd", "4a", 0, 0.1096, 0.7578], ["Pd", "4a", 0, 0.2714, 0.5958], ["Pd", "4a", 0, 0.4522, 0.7855], ["In", "4a", 0, 0.0986, 0.3773], ["In", "4a", 0, 0.2063, 0.8892], ["In", "4a", 0, 0.2093, 0.2939], ["In", "4a", 0, 0.3752, 0.5228], ["In", "4a", 0, 0.4481, 0.1703]], "relaxed_in": "r²SCAN", "before_relaxation": {"source": "a calculated one from the Alexandria database", "space_group": "Cmc2_1", "cell": {"a": 4.549, "b": 26.805, "c": 7.397}, "sites": [["Ca", "4a", 0, 0.0233, 0], ["Ca", "4a", 0, 0.3242, 0.084], ["Pd", "4a", 0, 0.1102, 0.7599], ["Pd", "4a", 0, 0.2714, 0.5939], ["Pd", "4a", 0, 0.4537, 0.7845], ["In", "4a", 0, 0.0986, 0.378], ["In", "4a", 0, 0.2069, 0.8867], ["In", "4a", 0, 0.2084, 0.2939], ["In", "4a", 0, 0.3749, 0.5284], ["In", "4a", 0, 0.4474, 0.1708]]}}, "values": {"formation_energy_eV_per_atom": -0.652, "energy_above_hull_meV_per_atom": 37, "cohesive_energy_eV_per_atom": 3.5, "band_gap_eV": 0.0, "states_at_fermi_level_per_eV_per_atom": 0.46, "unenhanced_sommerfeld_coefficient_mJ_per_K2_per_mol_of_atoms": 1.08, "density_g_per_cm3": 7.34, "volume_Å3_per_atom": 22.03, "magnetic_order": "none", "dimensions_of_bonding": 3, "is_polar": true, "nearest_neighbours_Å": {"Pd–In": 2.72, "Ca–Pd": 2.89}, "neighbours": {"Ca1": "5 Pd (1 at 2.89, 2 at 3.15 and 2 at 3.34 Å) and 8 In at 3.27 to 3.51 Å", "Ca2": "4 Pd (2 at 3.13 and 2 at 3.40 Å) and 10 In at 3.23 to 3.51 Å", "Pd1": "6 In at 2.74 to 3.01 Å and 3 Ca (1 at 2.89 and 2 at 3.13 Å)", "Pd2": "7 In at 2.74 to 2.80 Å and 2 Ca at 3.40 Å", "Pd3": "5 In at 2.72 to 2.83 Å and 4 Ca (2 at 3.15 and 2 at 3.34 Å)", "In1": "3 Pd (2 at 2.72 and 1 at 2.82 Å), 5 In (1 at 2.99, 2 at 3.36 and 2 at 3.52 Å) and 4 Ca (1 at 3.36, 2 at 3.40 and 1 at 3.42 Å)", "In2": "4 Pd (1 at 2.74, 1 at 2.76 and 2 at 2.79 Å), 5 In (1 at 2.98, 2 at 3.25 and 2 at 3.28 Å) and 3 Ca (2 at 3.30 and 1 at 3.43 Å)", "In3": "3 Pd (2 at 2.74 and 1 at 2.76 Å), 4 In (1 at 2.98, 1 at 2.99 and 2 at 3.25 Å) and 3 Ca (2 at 3.23 and 1 at 3.42 Å)", "In4": "4 Pd (1 at 2.80, 1 at 2.81 and 2 at 3.01 Å), 5 In (1 at 3.24, 2 at 3.28 and 2 at 3.52 Å) and 3 Ca at 3.51 Å", "In5": "4 Pd (1 at 2.77, 2 at 2.80 and 1 at 2.83 Å), 3 In (1 at 3.24 and 2 at 3.36 Å) and 5 Ca (2 at 3.27, 1 at 3.34 and 2 at 3.40 Å)"}, "shortest_distances_of_other_pairs_Å": {"Ca–Ca": 3.89}, "lowest_mixture_of_other_formulas": [{"formula": "CaPdIn2", "space_group": "Cmcm", "share_of_atoms": 0.733, "formation_energy_eV_per_atom": -0.715, "structure_is_from": "the Materials Project"}, {"formula": "Pd2In3", "space_group": "P-3m1", "share_of_atoms": 0.167, "formation_energy_eV_per_atom": -0.556, "structure_is_from": "the Materials Project"}, {"formula": "CaPd3In2", "space_group": "P6mm", "share_of_atoms": 0.1, "formation_energy_eV_per_atom": -0.715, "structure_is_from": "our own calculations"}], "energy_above_that_mixture_meV_per_atom": 37}, "notes_on_the_results": {"notes": ["The relaxed crystal is itself among the listed phases, one from Alexandria.", "No lower state came from starting with parallel or opposed spins."]}, "run_times": {"relaxation_and_ground_state": ["The learned potential PET-MAD, first guess at the structure, which DFT may not use (20 atoms): 19 s on 4 vCPUs (AMD EPYC).", "r²SCAN single point, 2 runs (20 atoms): 46 s (20 k-points, spin-polarised) and 74 s (80 k-points, light settings) on 4 vCPUs (Intel Xeon).", "r²SCAN single point, 10 runs (20 atoms): from 13 s to 64 s (both of those: 80 k-points, spin-polarised, light settings) on 16 vCPUs, summing to 5.3 min.", "r²SCAN relaxation (20 atoms, 135 k-points, 4 steps): 23 s on 16 vCPUs (AMD EPYC).", "r²SCAN single point with band energies (20 atoms, 120 k-points, bands at 123 k-points): 43 s on 16 vCPUs (AMD EPYC).", "Together these used 1.9 vCPU-hours."]}}